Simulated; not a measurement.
{"formula": "Nb2CoIr9", "space_group": "P4/mmm", "property": "orbital make-up of the electronic states", "method": {"name": "r²SCAN, with Löwdin's projections of the states", "program": "our DFT code", "known_error": "In our tests on 61 crystals, our DFT code and VASP agreed within 0.05 eV on a centre and 1 point on a share nine times in ten, but another choice of orbitals often changes a share by 10 to 60% of itself, and typically moves a centre by 0.1 eV, or by 0.3 for an early metal's d and 0.7 for a metal's p."}, "notes": ["Our DFT code projects the states on free atoms' orbitals, made orthogonal by Löwdin's method, and our own script averages over energy, so counts and shares are approximate.", "A shell's centre is the mean energy of the middle 80% of its filled states, over all its element's atoms, and its marks are the means around their 10% and 90% points. Its count includes its share of the bonds, so a formally empty shell has one too.", "Energies are from the Fermi level, and states are counted down to −12 eV, or −17 for Nb 4d. A shell may have gaps between its marks, so its centre is a mean and needn't be a level. Weight in a distant band can pull a mark far out, and the centre too.", "Densities of states are of both spins, and are converged to about 5%, except beside narrow peaks and in dips. Those at the Fermi level are averaged over about 0.1 eV, so beside a steep edge they take in its tail.", "The rest of the states lies in shells that aren't named, such as most elements' outer s, or in no orbital, as between the atoms. Most metals' empty p shells aren't projected on, so their neighbours' counts and shares take in part of that weight.", "These states are calculated without spin–orbit coupling, which would split Ir 5d.", "The remaining notes are on the crystal's structure and ground state.", "r²SCAN puts the magnetic metals Cr, Fe and Co too low in energy beside many of their compounds, so one that has been made can seem unstable, most of all where that element is among its competing phases.", "r²SCAN can give a metal moments that are too large, or that the real one lacks, and can choose the wrong order."], "values": {"filled_shells": {"Nb 4d": {"electrons_per_atom": 4.1, "centre_eV": -3.73, "lower_mark_eV": -6.6, "upper_mark_eV": -1.1}, "Co 3d": {"electrons_per_atom": 7.6, "centre_eV": -3.02, "lower_mark_eV": -5.4, "upper_mark_eV": -0.8}, "Ir 5d": {"electrons_per_atom": 7.9, "centre_eV": -3.54, "lower_mark_eV": -6.2, "upper_mark_eV": -1.0}}, "states_at_the_fermi_level_per_eV_per_atom": 0.59, "mean_states_per_eV_per_atom_in_ranges_from_the_fermi_level": {"−1.5 to 0 eV": 0.96, "−0.3 to 0 eV": 0.71, "0 to 0.3 eV": 0.57, "0 to 1.5 eV": 0.66}, "shares_at_the_fermi_level_percent": {"Ir 5d": 71, "Co 3d": 11, "Nb 4d": 8, "the rest": 11}, "states_at_the_fermi_level_per_eV_per_atom_of_its_element": {"Nb 4d": 0.27, "Co 3d": 0.74, "Ir 5d": 0.55}}, "structure": {"cell": {"a": 3.871, "c": 11.571}, "sites": [["Nb", "2g", 0, 0, 0.3283], ["Co", "1a", 0, 0, 0], ["Ir", "1c", 0.5, 0.5, 0], ["Ir", "2e", 0, 0.5, 0.5], ["Ir", "2h", 0.5, 0.5, 0.3319], ["Ir", "4i", 0, 0.5, 0.1629]], "relaxed_in": "r²SCAN", "starting_structure": "a calculated one from the Alexandria database"}, "ground_state": {"method": "r²SCAN", "program": "our DFT code", "energy_above_hull_meV_per_atom": 35, "magnetic_order": "antiferromagnetic"}, "notes_on_the_results": {"notes": ["Within 1.5 eV of the Fermi level the density of states, per eV and atom and averaged over about 0.1 eV, is highest (1.32) at −1.40 eV. Within 1.5 eV of the Fermi level it is lowest (0.56) at +0.10 eV."]}, "run_times": {"this_property": ["Our DFT code, r²SCAN single point with density of states (24 atoms, 243 k-points, 867-point k-mesh for the density of states, spin-polarised): 2.1 min on 16 vCPUs (Intel Xeon)."]}}